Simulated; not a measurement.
{"formula": "Sc2Pd2Zn3", "space_group": "C2/m", "property": "optical response and colour of a metal", "method": {"name": "r²SCAN", "program": "dft", "known_error": "In our tests on 21 metals, its reflectance near 633 nm missed the measured one by 4 percentage points in the median, but by 19 to 28 in copper, TiN and AuAl₂, and in an earlier test by 38 in VN."}, "notes": ["The spectrum is that of independent particles, without local fields or spin–orbit coupling. The free electrons' damping isn't calculated, but taken as 0.1 eV. The transitions between bands are smeared by 0.1 eV, and their lifetimes, which would smooth peaks and dips, are left out.", "A reflectance is a flat surface's at normal incidence, and the colour is that of its mirror reflection in daylight. They and ε are means over polarisations. The film is free-standing and has that mean ε, and the sunlight is AM1.5G. The sphere is far smaller than the wavelength, and a value for a range is a mean over photon energy.", "The lowest plasmon is taken as the first energy at which ε₁ rises through zero with an ε₂ under 2, or under 5 if that zero is sharp. The strongest peak of energy loss can lie far higher. Over 8 eV ε₁ often grazes zero, so the plasmon can be many eV wide, and another zero could have counted. Its energy hasn't been tested against measurement."], "structure": {"cell": {"a": 9.075, "b": 4.211, "c": 6.537, "beta": 110.22}, "sites": [["Sc", "4i", 0.3567, 0, 0.2335], ["Pd", "4i", 0.353, 0, 0.8012], ["Zn", "2a", 0, 0, 0], ["Zn", "4i", 0.1189, 0, 0.4368]], "relaxed_in": "r²SCAN", "starting_structure": "a calculated one from the Alexandria database"}, "values": {"unscreened_plasma_energy_of_free_electrons_eV": 4.47, "least_unscreened_plasma_energy_over_polarisations_eV": 3.64, "polarisation_of_plasmon_and_onset": "in the direction in which the crystal conducts best", "lowest_plasmon_eV": 12.59, "interband_onset_eV": null, "reflectance_percent": {"450 nm": 46, "550 nm": 55, "633 nm": 59, "650 nm": 61}, "permittivity_at_633_nm": {"ε1": -6.3, "ε2": 14}, "interband_ε2": {"0.5 eV": 80, "0.75 eV": 52, "1 eV": 38, "1.25 eV": 30, "1.5 eV": 20, "2 eV": 14, "3 eV": 9.3, "5 eV": 8.0}, "plasmonic_quality_−ε1/ε2_at_633_nm": 0.44, "colour_CIELAB": {"L*": 79, "a*": 0, "b*": 9, "C*": 9}, "sunlight_absorbed_by_an_opaque_piece_percent": 37, "daylight_through_a_10_nm_film_percent": 33, "width_of_hyperbolic_range_eV": 0.0, "absorption_of_a_small_sphere_in_water_um2_per_um3": {"400 to 700 nm": 23, "700 to 1350 nm": 5.0}, "mean_interband_ε2_from_800_to_2500_nm": 41}, "ground_state": {"method": "r²SCAN", "program": "dft", "energy_above_hull_meV_per_atom": 14, "magnetic_order": "none"}, "notes_on_the_results": {"notes": ["The free electrons' plasma energy is 4.47 eV (5.1 along b, 4.5 at 35° from c and 3.6 at 15° from a). The plasmon is given for light polarised in the direction in which the crystal conducts best. That polarisation's ε₁ first rises through zero at 3.25 eV, but with an ε₂ of 7.7 that is too damped to count as a plasmon. The lowest zero that is sharp, or has little loss, is the plasmon at 12.59 eV.", "Up to 8 eV, the mean ε₂ of the transitions between bands has a local peak of 11 at 4.0 eV. For light polarised in the direction in which the crystal conducts best, the ε₂ of the transitions between bands is already over 1 at 0.3 eV, the lowest energy that is looked at, so no onset is given. A clear window, in which it stays under 1 just above the plasmon, is looked for only where the plasmon lies under 5 eV.", "At 633 nm, depending on the polarisation, the reflectance runs from 54 to 64%, a contrast of 10 points.", "The absorption of a small sphere of it in water has no strong, clear peak between 0.5 and 5 eV, but rises to 63 μm² per μm³ by 5 eV. The sphere's plasmon needs ε₁ near −3.5 and a small ε₂.", "From 2.63 eV to 3.63 eV, ε₁ is negative for one polarisation and positive for another, and that is the widest of several such stretches. But to count as hyperbolic it has to be larger in size than ε₂ in both, and no such range is 0.05 eV wide. Within that stretch it comes nearest at 3.41 eV, where ε is −2.0 + 7.5i nearly perpendicular to the bc plane and 2.3 + 9.1i at 4° from c."]}, "run_times": {"this_property": ["r²SCAN single point with independent-particle optics (7 atoms, 480 k-points, 240-point k-mesh for the optics, 104 bands, k·p interpolation between the k-points): 2.2 min on 4 vCPUs (AMD EPYC)."]}}